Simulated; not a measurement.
{"what": "The passage of one Bi atom through graphene with a trivacancy.", "series": ["Metals through graphene with a trivacancy (the metal changes)", "Bi through openings in graphene (the opening changes)"], "method": "Plane-wave PAW DFT in our DFT code, with a smooth cutoff about 390 eV, Gaussian smearing of 0.05 eV, a dipole correction and a search for lower electronic states at each minimum and top. Structures, and every value that names no other method, are from r²SCAN+rVV10 on a shifted 2×2 k-mesh, at its own lattice constant. The values of HSE06+rVV10, rev-vdW-DF2, RPBE are single points at those structures, and not their own minima or saddles. HSE06's rVV10 has our DFT code's own fitted damping. RPBE has no dispersion. Each value under energies includes the change that r²SCAN+rVV10 gave on a shifted 4×4 k-mesh. The periodic cell is neutral, with one guest, and the sheet free-standing, with no substrate, metal film or field. Energies are static, with no zero-point or thermal terms, and with collinear spin and no spin–orbit coupling.", "search": "The learned potential PET-MAD-S 1.6 proposed the structures: it dropped the atom on up to ten spots of each face (or of one, where they're alike) and put it at 16 random places in the sheet, all within 2.9 Å of the defect's middle, and relaxed 7 ways through, of which 1 had its minima relaxed in DFT. The minima and tops given here were then relaxed in r²SCAN+rVV10, with every atom free and the cell fixed, the tops by a climbing elastic band. The atom was also dropped into the widest channel in r²SCAN+rVV10 itself. The path is the lowest over all those hops, which may be joined through copies by symmetry. Hops that looked far lower than the highest weren't climbed. No path was tried on which the atom stays behind in place of one of the sheet's, so a lower route may exist. The landings and the path were chosen on the coarser k-mesh. In choosing the deepest minimum, one more within 0.15 eV of the lowest was also compared on the finer one.", "lab_check": "The barriers are unchecked, as we found no measured one for a metal's passage through a known opening. Against related measurements, mostly on supported sheets or bulk crystals, r²SCAN+rVV10 missed two of our marks. Taking a top under the free atom's energy plus 0.3 eV as passable, it gave 4 of 5 reported outcomes (3 of them inferred with DFT's help), but not the only one that was blocked, Au at bilayer silica. For K on graphene it gave a binding 46% (0.46 eV) stronger, and a height just over 7% lower, than those on graphite, against marks of 25% and 7%. It met our marks on 6 bond lengths in graphene's holes (1.2% off on average; 4 are EXAFS fits of N-doped carbon powders) and on adatoms' sites and magnetism (5 of 6 right, but not Co's site).", "known_errors": "The search can miss a lower path or minimum. A second one, with other random starts and twice the effort, moved 5 of 58 random cases' barriers by over 0.1 eV: one down by 0.4 eV (53%), and four up by 8 to 14%. Another learned potential led DFT to a barrier over 0.1 eV lower in 2 of 27 (by 4 to 5%), and to such a deeper minimum in 1 of 28 (by 7% of its binding). Cells about twice as large moved 10 barriers by 0.05 eV on average (1.5% of their mean, but 45% of the smallest), and their binding energies by up to 7%, though the cases that depend most on the k-mesh weren't among them. In 4 cases VASP, on the same structures, differed by up to 0.02 eV in the barrier (at most 8%) and up to 0.13 eV in the binding energy (29% of that one).", "definitions": "A minimum counts if the guest has pulled none of the sheet's atoms from its place and lies within 3.7 Å of the defect's axis, or else only where no other was found. A landing is the lowest such one that an atom dropped from that side relaxed into, which can lie within the sheet, or at which the proposed paths stopped at over 0.5 Å from the middle on that side, if the way from there has the same top. A barrier is the path's top over that landing, so it leaves out the energy to get away again afterwards. The binding energy is the free atom's and the empty sheet's, less that of the deepest minimum that counts, which needn't lie on the path. A height is over the sheet's middle plane, as that lies about the atom. The solid metal is rhombohedral Bi.", "empty_sheet": {"cell": "C69", "unstrained_lattice_constant_A": 2.455, "faces_are_alike": true, "widest_straight_channel_radius_to_the_nuclei_A": 1.91, "buckling_A": 0.0, "cell_moment_muB": {"r²SCAN+rVV10": 1.0, "HSE06+rVV10": 1.0, "rev-vdW-DF2": 1.0, "RPBE": 1.0}, "about_the_moments": "On the finer k-mesh r²SCAN+rVV10 gives the cell 0.5 μB, so these moments, and the splitting of any levels, come partly from the coarser one.", "work_function_of_the_upper_face_eV": 4.8, "about": "This is the lowest form that was found from starts near the plain cut. One whose atoms have hopped to other sites could be lower.", "largest_move_as_the_opening_relaxed_A": 0.47}, "free_atom_moment_muB": {"r²SCAN+rVV10": 3.0, "HSE06+rVV10": 3.0, "rev-vdW-DF2": 3.0, "RPBE": 3.0}, "outcome": "In r²SCAN+rVV10 the opening holds the atom 4.1 eV more tightly than the perfect sheet does, so getting away costs more than passing.", "energies": {"barrier_from_above_eV": {"r²SCAN+rVV10": 2.62, "HSE06+rVV10": 2.61, "rev-vdW-DF2": 2.94, "RPBE": 3.2}, "binding_energy_eV": {"r²SCAN+rVV10": 4.24, "HSE06+rVV10": 4.59, "rev-vdW-DF2": 4.37, "RPBE": 3.35}, "top_over_the_free_atom_eV": {"r²SCAN+rVV10": -1.62, "HSE06+rVV10": -1.99, "rev-vdW-DF2": -1.43, "RPBE": -0.15}, "deepest_minimum_over_the_solid_metal_eV": {"r²SCAN+rVV10": -1.69}, "top_over_the_solid_metal_eV": {"r²SCAN+rVV10": 0.93}, "deepest_minimum_over_an_adatom_on_the_perfect_sheet_eV": {"r²SCAN+rVV10": -4.06, "HSE06+rVV10": -4.4, "rev-vdW-DF2": -4.19, "RPBE": -3.46}, "top_over_an_adatom_on_the_perfect_sheet_eV": {"r²SCAN+rVV10": -1.44, "HSE06+rVV10": -1.79, "rev-vdW-DF2": -1.25, "RPBE": -0.26}}, "agreement": {"barrier_from_above": "The 4 functionals span 0.59 eV (23% of r²SCAN+rVV10's value), and agree on the sign.", "binding_energy": "The 4 functionals span 1.24 eV (29% of r²SCAN+rVV10's value), and agree on the sign.", "top_over_the_free_atom": "The 4 functionals span 1.84 eV (114% of r²SCAN+rVV10's value), and agree on the sign."}, "rates": {"about": "log₁₀ of the passages a second of an atom at the upper landing, by Arrhenius's law with an assumed, and not calculated, attempt frequency of 10¹³ per second. It leaves out getting away on the far side, and the atom's leaving by easier ways.", "at_100_C": {"r²SCAN+rVV10": -22.4, "HSE06+rVV10": -22.3, "rev-vdW-DF2": -26.7, "RPBE": -30.2, "spread_in_decades": 8.0}, "at_400_C": {"r²SCAN+rVV10": -6.6, "HSE06+rVV10": -6.5, "rev-vdW-DF2": -9.0, "RPBE": -11.0, "spread_in_decades": 4.4}}, "landing_from_above": {"height_A": 1.34, "nearest_neighbours_A": {"C": [2.19, 2.22, 2.25]}, "guest_hirshfeld_moment_muB": 0.01, "guest_bader_charge_e": 1.1, "sheet_bonds_opened": ["C–C from 1.81 to 2.79 Å"], "largest_move_of_a_sheet_atom_A": 0.91, "cell_moment_muB": {"r²SCAN+rVV10": 1.0, "HSE06+rVV10": 1.0, "rev-vdW-DF2": 0.0, "RPBE": 0.0}, "about_the_moments": "On the finer k-mesh r²SCAN+rVV10 gives the cell 0.77 μB, so these moments, and the splitting of any levels, come partly from the coarser one.", "work_function_of_the_upper_face_eV": 4.34}, "top_of_the_path": {"height_A": 0.06, "nearest_neighbours_A": {"C": [2.1, 2.11, 2.17]}, "guest_hirshfeld_moment_muB": 0.28, "guest_bader_charge_e": 1.2, "sheet_bonds_opened": ["C–C from 1.81 to 2.87 Å", "C–C from 1.84 to 2.75 Å"], "largest_move_of_a_sheet_atom_A": 0.95, "cell_moment_muB": {"r²SCAN+rVV10": 1.0, "HSE06+rVV10": 1.0, "rev-vdW-DF2": 1.0, "RPBE": 1.0}, "work_function_of_the_upper_face_eV": 4.38, "energy_of_bending_the_sheet_alone_eV": 3.0}, "path": {"about": "From above to below, in r²SCAN+rVV10, without the finer mesh. Energies count from the landing from above, and the images' include the smearing's entropy.", "steps": [{"minimum_eV": 0.0, "height_A": 1.34, "nearest_neighbours_A": {"C": [2.19, 2.22, 2.25]}}, {"hop": "climbed", "top_eV": 2.6, "images_height_A": [1.34, 1.27, 0.06, -1.15, -1.31, -1.09, -1.35], "images_eV": [0.0, 0.35, 2.61, 0.46, 0.03, 0.94, 0.01], "images_cell_moment_muB": [1.0, 1.0, 1.0, 1.0, 1.0, 3.0, 1.0], "its_dips_relaxed": [{"minimum_eV": 0.0, "height_A": -1.34, "nearest_neighbours_A": {"C": [2.19, 2.22, 2.25]}}]}, {"minimum_eV": 0.0, "height_A": -1.34, "nearest_neighbours_A": {"C": [2.19, 2.22, 2.25]}}], "crosses_this_far_from_the_axis_A": 0.5}, "structures": {"about": "Cartesian positions in Å, from r²SCAN+rVV10, of the guest and of 24 of the sheet's atoms about its way.", "cell": [[14.728, 0.0, 0.0], [-7.364, 12.755, 0.0], [0.0, 0.0, 14.0]], "empty": ["C -1.23 2.19 0.00", "C 0.00 1.60 0.00", "C -1.24 3.63 0.00", "C 2.44 -4.03 0.00", "C 1.39 -1.63 0.00", "C 2.46 -2.60 0.00", "C 2.37 -0.11 0.00", "C 3.69 -0.62 0.00", "C 1.23 2.19 0.00", "C 2.40 1.37 0.00", "C 0.00 4.33 0.00", "C 1.24 3.63 0.00", "C 3.74 -2.02 0.00", "C 3.64 2.16 0.00", "C -3.69 -0.61 0.00", "C -3.74 -2.02 0.00", "C -2.46 -2.60 0.00", "C -2.38 -0.10 0.00", "C -3.65 2.17 0.00", "C -2.40 1.37 0.00", "C 0.00 -3.87 0.00", "C 1.20 -4.69 0.00", "C -1.38 -1.64 0.00", "C 0.00 -2.23 0.00"], "landing_from_above": ["Bi 0.65 -0.27 1.58", "C -1.14 2.18 0.19", "C 0.11 1.58 0.41", "C -1.20 3.62 0.07", "C 2.41 -4.07 0.03", "C 1.10 -1.98 0.25", "C 2.37 -2.64 0.24", "C 2.60 0.30 0.78", "C 3.71 -0.50 0.50", "C 1.29 2.32 0.33", "C 2.56 1.64 0.43", "C 0.01 4.37 0.04", "C 1.26 3.70 0.09", "C 3.64 -1.94 0.38", "C 3.75 2.32 0.12", "C -3.68 -0.64 -0.08", "C -3.77 -2.04 -0.15", "C -2.52 -2.68 -0.19", "C -2.39 -0.09 -0.02", "C -3.60 2.16 -0.02", "C -2.34 1.37 0.06", "C -0.06 -4.04 -0.20", "C 1.19 -4.77 -0.13", "C -1.41 -1.85 -0.10", "C -0.12 -2.58 -0.07"], "top_of_the_path": ["Bi 0.39 -0.31 0.17", "C -1.21 2.32 -0.22", "C 0.03 1.72 -0.24", "C -1.22 3.73 -0.25", "C 2.45 -4.16 0.32", "C 1.17 -2.21 0.60", "C 2.44 -2.73 0.37", "C 2.47 0.25 -0.09", "C 3.64 -0.53 0.00", "C 1.26 2.36 -0.32", "C 2.50 1.63 -0.27", "C 0.00 4.44 -0.28", "C 1.24 3.76 -0.34", "C 3.64 -1.96 0.16", "C 3.71 2.31 -0.29", "C -3.66 -0.57 0.06", "C -3.67 -1.99 0.19", "C -2.45 -2.72 0.39", "C -2.51 0.19 -0.05", "C -3.68 2.28 -0.12", "C -2.44 1.56 -0.13", "C -0.02 -4.26 0.50", "C 1.23 -4.90 0.35", "C -1.23 -2.14 0.65", "C -0.05 -2.89 0.69"]}, "run_times": ["relaxation with r²SCAN+rVV10 in our DFT code (2 atoms): 4 s on 8 vCPUs (AMD EPYC).", "starting structures, relaxed by the learned potential PET-MAD-S 1.6 (69 atoms): 50 s on 4 vCPUs (AMD EPYC).", "r²SCAN+rVV10 relaxations in our DFT code, with searches for lower electronic states, 22 runs (69 to 70 atoms): 84 to 335 s each on 16 vCPUs (AMD EPYC).", "a search for resting places and paths, by the learned potential PET-MAD-S 1.6 (70 atoms): 228 s on 8 vCPUs (Intel Xeon).", "r²SCAN+rVV10 climbing elastic band in our DFT code, with a search for lower electronic states at its top (70 atoms): 859 s on 16 vCPUs (AMD EPYC).", "single points in our DFT code, with searches for lower electronic states, by r²SCAN+rVV10, rev-vdW-DF2, RPBE, 5 runs (1 to 70 atoms): 38 to 879 s each on 16 vCPUs (AMD EPYC, Intel Xeon 6975P-C).", "HSE06+rVV10 single point in our DFT code, started from r²SCAN+rVV10's, with searches for lower electronic states, 4 runs (1 to 70 atoms): 12 to 29 s each on one H200.", "single points in our DFT code, with searches for lower electronic states, by r²SCAN+rVV10 (69 atoms): 136 s on 16 vCPUs (AMD EPYC).", "r²SCAN+rVV10 relaxation of the solid metal in our DFT code (2 atoms): 11 s on 8 vCPUs (AMD EPYC)."]}